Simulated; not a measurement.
{"formula": "Ag2MnSe3", "space_group": "C2/c", "property": "orbital make-up of the electronic states", "method": {"name": "r²SCAN, with Löwdin's projections of the states", "program": "our DFT code", "known_error": "In our tests on 61 crystals, our DFT code and VASP agreed within 0.05 eV on a centre and 1 point on a share nine times in ten, but another choice of orbitals often changes a share by 10 to 60% of itself, and typically moves a centre by 0.1 eV, or by 0.3 for an early metal's d and 0.7 for a metal's p."}, "notes": ["Our DFT code projects the states on free atoms' orbitals, made orthogonal by Löwdin's method, and our own script averages over energy, so counts and shares are approximate.", "A shell's centre is the mean energy of the middle 80% of its filled states, over all its element's atoms, and its marks are the means around their 10% and 90% points. Its count includes its share of the bonds, so a formally empty shell has one too.", "Energies are from the Fermi level, and states are counted down to −12 eV, or −17 for Se 4p. A shell may have gaps between its marks, so its centre is a mean and needn't be a level. Weight in a distant band can pull a mark far out, and the centre too.", "Densities of states are of both spins, and are converged to about 5%, except beside narrow peaks and in dips. Those at the Fermi level are averaged over about 0.1 eV, so beside a steep edge they take in its tail.", "The rest of the states lies in shells that aren't named, such as most elements' outer s, or in no orbital, as between the atoms. Most metals' empty p shells aren't projected on, so their neighbours' counts and shares take in part of that weight.", "These states are calculated without spin–orbit coupling, which would split Se 4p.", "The remaining notes are on the crystal's structure and ground state.", "Without a U, r²SCAN can turn an insulating sulfide or selenide with moments into a metal, as r²SCAN did GaV₄S₈ in our tests, though most such metals had no gap in HSE06 either.", "r²SCAN can give a metal moments that are too large, or that the real one lacks, and can choose the wrong order."], "caution": "The crystal's structure or ground state is in some doubt; see the notes after the results.", "values": {"filled_shells": {"Ag 4d": {"electrons_per_atom": 9.8, "centre_eV": -3.86, "lower_mark_eV": -4.9, "upper_mark_eV": -2.2}, "Mn 3d": {"electrons_per_atom": 5.3, "centre_eV": -3.11, "lower_mark_eV": -4.5, "upper_mark_eV": -1.2}, "Se 4p": {"electrons_per_atom": 4.7, "centre_eV": -2.9, "lower_mark_eV": -5.2, "upper_mark_eV": -0.6}}, "states_at_the_fermi_level_per_eV_per_atom": 0.37, "mean_states_per_eV_per_atom_in_ranges_from_the_fermi_level": {"−1.5 to 0 eV": 0.67, "−0.3 to 0 eV": 0.44, "0 to 0.3 eV": 0.34, "0 to 1.5 eV": 0.22}, "shares_at_the_fermi_level_percent": {"Se 4p": 69, "Ag 4d": 14, "Mn 3d": 13, "the rest": 4}, "states_at_the_fermi_level_per_eV_per_atom_of_its_element": {"Ag 4d": 0.16, "Mn 3d": 0.28, "Se 4p": 0.52}}, "structure": {"cell": {"a": 11.545, "b": 6.772, "c": 7.007, "beta": 106.43}, "sites": [["Ag", "8f", 0.1631, 0.1303, 0.5579], ["Mn", "4e", 0, 0.5883, 0.25], ["Se", "4e", 0, 0.9615, 0.25], ["Se", "8f", 0.1516, 0.469, 0.0789]], "relaxed_in": "r²SCAN", "starting_structure": "a calculated one from the Alexandria database"}, "ground_state": {"method": "r²SCAN", "program": "our DFT code", "energy_above_hull_meV_per_atom": 70, "magnetic_order": "ferromagnetic"}, "notes_on_the_results": {"notes": ["Within 1.5 eV of the Fermi level the density of states, per eV and atom and averaged over about 0.1 eV, is highest (0.78) at −1.35 eV. Within 1.5 eV of the Fermi level it is lowest (0.13) at +1.45 eV.", "The remaining notes are on the crystal's structure and ground state.", "The crystal's relaxation moved far from the starting structure."]}, "run_times": {"this_property": ["Our DFT code, r²SCAN single point with density of states (12 atoms, 6×6×6 k-mesh, 1,440-point k-mesh for the density of states, spin-polarised): 4.0 min on 16 vCPUs (Intel Xeon)."]}}